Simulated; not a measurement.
{"formula": "Nb5Cr4Ru", "space_group": "P4/mmm", "property": "electric field gradients and quadrupole couplings", "method": {"name": "r²SCAN", "program": "dft", "known_error": "In our tests on 74 crystals, none a known magnet or with a U, 83 quadrupole couplings lay typically 10% from the measured ones, but small ones can be far off, and in four salts with nearly degenerate d orbitals Fe's Mössbauer splittings were mostly 1.6 to 3 times too large."}, "notes": ["The gradients are for atoms at rest. Vzz is the tensor's principal value of largest size. A coupling is the size of eQVzz/h, for the isotope's tabulated quadrupole moment Q (Stone, IAEA, INDC(NDS)-0833, 2021). A site's number counts its element's sites in the structure's order.", "The gradients are those of the magnetic state, whose order, uneven filling of the orbitals or slight distortion can give a site a gradient or an asymmetry that the structure's symmetry forbids. Where it makes a site's atoms differ, the largest is given. An NQR line leaves out the hyperfine field of that order, which would split it.", "The remaining notes are on the crystal's structure and ground state.", "r²SCAN puts the magnetic metals Cr, Fe and Co too low in energy beside many of their compounds, so one that has been made can seem unstable, most of all where that element is among its competing phases.", "r²SCAN can give a metal moments that are too large, or that the real one lacks, and can choose the wrong order."], "caution": "Some of these results are doubtful; see the notes after them.", "structure": {"cell": {"a": 3.107, "c": 15.592}, "sites": [["Nb", "1a", 0, 0, 0], ["Nb", "2g", 0, 0, 0.1997], ["Nb", "2g", 0, 0, 0.3953], ["Cr", "2h", 0.5, 0.5, 0.0993], ["Cr", "2h", 0.5, 0.5, 0.2992], ["Ru", "1d", 0.5, 0.5, 0.5]], "relaxed_in": "r²SCAN", "starting_structure": "a guess, made by putting other elements into a known structure and scaling its cell"}, "values": {"sites": {"Nb1": {"Vzz_1e21_V_per_m2": -0.49, "asymmetry": 0.0, "Vzz_axis": "along c", "isotope": "93Nb", "quadrupole_coupling_size_MHz": 3.76, "highest_NQR_line_MHz": 0.626}, "Nb2": {"Vzz_1e21_V_per_m2": -0.99, "asymmetry": 0.0, "Vzz_axis": "along c", "isotope": "93Nb", "quadrupole_coupling_size_MHz": 7.69, "highest_NQR_line_MHz": 1.28}, "Nb3": {"Vzz_1e21_V_per_m2": 0.23, "asymmetry": 0.0, "Vzz_axis": "along c", "isotope": "93Nb", "quadrupole_coupling_size_MHz": 1.75, "highest_NQR_line_MHz": 0.291}, "Cr1": {"Vzz_1e21_V_per_m2": 0.13, "asymmetry": 0.0, "isotope": "53Cr", "quadrupole_coupling_size_MHz": 0.476, "highest_NQR_line_MHz": 0.238}, "Cr2": {"Vzz_1e21_V_per_m2": 1.25, "asymmetry": 0.0, "isotope": "53Cr", "quadrupole_coupling_size_MHz": 4.55, "highest_NQR_line_MHz": 2.27}, "Ru": {"Vzz_1e21_V_per_m2": -1.91, "asymmetry": 0.0, "isotope": "101Ru", "quadrupole_coupling_size_MHz": 21.3, "highest_NQR_line_MHz": 6.39}}}, "ground_state": {"method": "r²SCAN", "program": "dft", "energy_above_hull_meV_per_atom": 142, "magnetic_order": "ferromagnetic", "kind_of_order_is_decided_in_this_method": false}, "notes_on_the_results": {"notes": ["At Nb1, a coarser mesh of k-points changes the gradient by 10%.", "At Nb2, a coarser mesh of k-points changes the gradient by 5%.", "At Nb3, a coarser mesh of k-points changes the gradient by 11%.", "By Löwdin's projections, Nb1's d orbitals hold 4.34 electrons, and dxy + dx²−y² − (dxz + dyz)/2 − dz² is +0.01, with z along the axis of Vzz; Nb2's d orbitals hold 4.31 electrons, and dxy + dx²−y² − (dxz + dyz)/2 − dz² is 0.00, with z along the axis of Vzz; Nb3's d orbitals hold 4.22 electrons, and dxy + dx²−y² − (dxz + dyz)/2 − dz² is 0.00, with z along the axis of Vzz. These counts move charge from anions to cations, so they compare only between sites with like neighbours, and to about 0.03 electron. A positive imbalance makes Vzz more positive, but uneven p orbitals, which aren't counted, often outweigh it.", "At Cr1, Cr2 and Ru, a coarser mesh of k-points may change the gradient by up to a quarter, or by 0.04 × 10²¹ V/m² where it is small.", "The remaining notes are on the crystal's structure and ground state.", "The magnetic order is undecided, since the lowest states are too close to rank with confidence."]}, "run_times": {"this_property": ["r²SCAN single point with electric field gradients, 2 runs (10 atoms, spin-polarised): 50 s (1,200 k-points) and 1.8 min (2,646 k-points) on 16 vCPUs (AMD EPYC).", "r²SCAN single point (10 atoms, 576 k-points, spin-polarised): 98 s on 4 vCPUs (AMD EPYC).", "Together these used 49 vCPU-minutes."]}}